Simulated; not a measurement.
{"formula": "PdS2O7", "space_group": "P2_1/c", "property": "surface energy and band edges", "of": {"face": "(1 0 0)", "termination": "Pd, with half a plane of O at 0.52 Å and O at 1.40 Å beneath it as cut"}, "method": {"name": "r²SCAN on a slab, with HSE06 for the band edges that are marked so", "program": "dft", "known_error": "Magnets with a gap are untested, and on ten faces of other crystals ionisation energies were on average 0.8 eV too low in r²SCAN and 0.4 eV off in HSE06, and up to 1.7 and 1.1 too low."}, "notes": ["The slab was started in the crystal's magnetic order, and no other was tried at the face.", "The band edges are the crystal's own, and leave out the face's states in the gap.", "The moments are sizes, for each element's outermost atoms, however deep those lie. Each is within a sphere whose radius is about 0.4 of its atom's shortest bond, so a change in that bond at the face changes the value by that alone.", "The cut isn't flat, but goes round some atoms.", "The cut breaks 9.9 Pd–O (2.19 to 2.26 Å) bonds per nm², for the two new faces together.", "The slab's atoms weren't shaken in DFT, so any distortion that orders the orbitals at the face may have been missed. In our tests with a U on six faces whose ions have a choice of orbitals, shaking lowered two surface energies, by 12 and 23%.", "The slab is bare and stoichiometric. A learned potential (PET-OMat) chose its cut and starting positions, from which r²SCAN relaxed it, with its middle held. A reconstruction may have been missed.", "The remaining notes are on the crystal's structure and ground state.", "r²SCAN can choose the wrong magnetic order, or give one to a crystal that really has none."], "caution": "Some of these results are doubtful; see the notes after them.", "values": {"surface_energy_J_per_m2": 0.35, "ionisation_energy_eV": 7.89, "electron_affinity_eV": 5.89, "ionisation_energy_hse06_eV": 8.87, "electron_affinity_hse06_eV": 5.31, "gap_at_face_eV": 1.27, "filled_surface_states_above_valence_top_eV": 0.24, "empty_surface_states_below_conduction_bottom_eV": 0.48, "tensile_surface_stress_averaged_over_directions_N_per_m": -0.4, "outer_atoms_move_out_from_slab_middle_A": {"Pd": -1.34}, "moment_within_spheres_of_topmost_atoms_μB": {"Pd": 0.0}, "their_moment_within_spheres_in_the_crystal_μB": {"Pd": 1.4}}, "structure": {"cell": {"a": 5.075, "b": 12.904, "c": 9.429, "beta": 121.2}, "sites": [["Pd", "4e", 0.1268, 0.1505, 0.3309], ["S", "4e", 0.2795, 0.6885, 0.5836], ["S", "4e", 0.3704, 0.0226, 0.6953], ["O", "4e", 0.0061, 0.1818, 0.0747], ["O", "4e", 0.1948, 0.5167, 0.2664], ["O", "4e", 0.22, 0.1091, 0.5829], ["O", "4e", 0.2516, 0.7484, 0.7057], ["O", "4e", 0.3167, 0.5676, 0.6465], ["O", "4e", 0.4461, 0.2112, 0.922], ["O", "4e", 0.4808, 0.5566, 0.1303]], "relaxed_in": "r²SCAN", "starting_structure": "a calculated one from the Materials Project", "slab": {"atoms": 200, "thickness_A": 21.7, "surface_cell": {"a": 9.43, "b": 12.9, "gamma": 90.0}}}, "ground_state": {"method": "r²SCAN", "program": "dft", "energy_above_hull_meV_per_atom": 0, "magnetic_order": "antiferromagnetic"}, "notes_on_the_results": {"notes": ["Relaxing moves Pd atoms by up to 1.4 Å, so the values are of a face that has rearranged, and may no longer end as it was cut.", "The surface stress isn't converged with thickness: a thinner slab gives -0.1 N/m.", "The remaining notes are on the crystal's structure and ground state.", "Without a U, the gap in r²SCAN of a compound with moments on an open d shell can be several times too narrow."]}, "run_times": {"this_property": ["The learned potential PET-OMat, first guess at the structure, which DFT may not use (40 atoms): 21 s on 4 vCPUs (AMD EPYC).", "The learned potential PET-OMat, screening and relaxations of candidate slabs, 5 runs: from 7 s (at most 96 atoms) to 17 min (at most 200 atoms, 11 faces) on 16 vCPUs, summing to 31 min.", "r²SCAN relaxation in a fixed cell, 6 runs (spin-polarised, cell with vacuum): from 3.2 min (120 atoms, 4 k-points, 9 steps) to 12 min (200 atoms, 6 k-points, 10 steps) on 16 vCPUs, summing to 43 min.", "r²SCAN single point, 12 runs (spin-polarised): from 51 s (40 atoms, 36 k-points) to 7.2 min (200 atoms, 8 k-points, cell with vacuum) on 16 vCPUs, summing to 36 min.", "r²SCAN single point with band energies, 4 runs (spin-polarised): from 31 s (40 atoms, 16 k-points, bands at 1 k-point) to 24 min (200 atoms, 6 k-points, bands at 12 k-points, cell with vacuum) on 16 vCPUs, summing to 41 min.", "HSE06 single point with band energies (40 atoms, 16 k-points, bands at 1 k-point, spin-polarised): 82 s on 32 vCPUs (AMD EPYC).", "HSE06 single point, 3 runs (spin-polarised, cell with vacuum): from 3.5 min to 12 min (both of those: 120 atoms, 2 k-points) on 16 vCPUs, summing to 25 min.", "Together these used 48 vCPU-hours.", "These runs were for 3 cuts of its faces together."]}}